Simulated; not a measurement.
{"formula": "Y4Ga6Al7", "space_group": "Im-3m", "property": "electron–phonon coupling and superconductivity", "method": {"name": "Harmonic phonons and their coupling to the electrons by linear response in r²SCAN, without spin–orbit coupling, and then the isotropic Eliashberg equations, with an assumed μ* of 0.13, the conventional value (arXiv:cond-mat/9604124), which we take at the phonons' root mean square energy", "program": "dft", "known_error": "In our tests on 39 superconductors it gave 0.3 to 5.5 times the measured transition temperature, and typically 1.3 times, on 20 its λ was typically 1.5 times the value inferred from experiment, and a few metals that hardly superconduct, or don't, got transitions of up to 12 K."}, "notes": ["The mesh of phonons stands for a supercell 15 Å wide. The electrons' smearing of 0.4 eV, with which the phonons were calculated, can hide a weak charge-density wave. For the sums over the Fermi surface, the phonons and their coupling were interpolated onto a much denser mesh.", "Our own script gets the gap at 0 K, which is Δ and not 2Δ, from the isotropic transition by Mitrović's fit, the coherence length from that gap, and the penetration depth from λ and the plasma energy, as means over directions for a crystal without defects."], "caution": "Some of these results are doubtful; see the notes after them.", "values": {"electron_phonon_coupling_lambda": 0.42, "lambda_by_the_element_that_moves": {"Y": 0.13, "Ga": 0.16, "Al": 0.14}, "three_lowest_branches_share_of_lambda_percent": 18, "most_strongly_coupled_share_of_the_zone_that_gives_half_of_lambda_percent": 45, "superconducting_temperature_K": 0.42, "superconducting_temperature_at_other_mu_star_K": {"0.10": 0.9, "0.16": 0.15}, "superconducting_temperature_anisotropic_K": 0.41, "superconducting_temperature_by_mcmillans_formula_K": 0.51, "superconducting_temperature_by_allen_and_dynes_formula_K": 0.52, "superconducting_gap_meV": 0.063, "london_penetration_depth_nm": 55, "coherence_length_nm": 1500, "sommerfeld_coefficient_with_phonon_enhancement_mJ_per_K2_per_mol_of_formula_units": 19, "states_of_both_spins_at_fermi_level_per_eV_per_atom": 0.34, "plasma_energy_eV": 4.3, "root_mean_square_fermi_speed_1e6_m_per_s": 0.63, "coupling_weighted_logarithmic_mean_phonon_energy_meV": 16, "coupling_weighted_root_mean_square_phonon_energy_meV": 21, "lambda_times_mean_square_phonon_energy_meV2": 190, "phonon_energy_below_which_half_of_lambda_lies_meV": 17, "highest_phonon_energy_meV": 36}, "structure": {"cell": {"a": 8.647}, "sites": [["Y", "8c", 0.25, 0.25, 0.25], ["Ga", "12e", 0.31, 0, 0], ["Al", "2a", 0, 0, 0], ["Al", "12d", 0.25, 0, 0.5]], "relaxed_in": "r²SCAN", "starting_structure": "a calculated one from the Alexandria database"}, "ground_state": {"method": "r²SCAN", "program": "dft", "energy_above_hull_meV_per_atom": 30, "magnetic_order": "none"}, "notes_on_the_results": {"notes": ["The density of states is averaged over much less than 0.1 eV, and a mean over that range differs from it.", "The anisotropic transition temperature is from equations that let the gap vary over the Fermi surface, and follow the density of states away from the Fermi level. At a quarter of that temperature, the middle 90% of the states at the Fermi level have gaps of 0.053 to 0.066 meV, a spread of 20% of their mean. With a transition under 1 K, that spread is unsure, and isn't among the values.", "With an eighth of the points on the mesh for the Fermi surface, λ comes out 2% lower, and the transition within 0.1 K. The density of states on the mesh for the Fermi surface is 3% above the converged one, so λ is probably about as much too high. The figure that is given for the states at the Fermi level is the converged one, and not the mesh's. The phonons' own mesh wasn't refined."]}, "run_times": {"this_property": ["r²SCAN single point, 2 runs (17 atoms): 6 s (3×3×3 k-mesh) and 14 s (7×7×7 k-mesh) on 4 vCPUs (Intel Xeon).", "r²SCAN relaxation (17 atoms, 5×5×5 k-mesh, 2 steps): 6 s on 16 vCPUs (Intel Xeon).", "r²SCAN DFPT electron–phonon coupling with its ground state, Boltzmann resistivity and Eliashberg equations (17 atoms, 4×4×4 k-mesh, 2×2×2 q-mesh, 12×12×12 fine k- and q-mesh): 16 min on 60 vCPUs (Intel Xeon).", "Together these used 16 vCPU-hours."]}}